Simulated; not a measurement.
{"property": "core-level binding energies and their shifts (XPS)", "surface": "bare Ir(111)", "species": "NH2 (amino radical), adsorbed whole. Its N is bonded to 2 Ir of the surface.", "structure_from": "r²SCAN+rVV10 in our DFT code relaxed it, after a search with a learned potential. It's the lowest structure found in which the adsorbate stays whole, and its reactions, which may lead lower, weren't searched for. In that functional it lies at -2.96 eV from the clean slab and the free adsorbate.", "series": ["Core levels after adsorption of NHx on bare Ir(111), changing the number of H", "Core levels after adsorption of the radicals CH3, NH2, OH and F on bare Ir(111), changing the element", "Core levels after adsorption of NH2 on the close-packed faces of bare metals, changing the metal"], "slab": "The slab was cut from the bulk crystal, with 4 atomic layers. The lowest 2 are held at the bulk's places. Here its cell has 64 Ir, N and 2 H in all, on 1.02 nm², which makes 0.98 of the added species per nm².", "definition": "A binding energy is the energy that takes one electron out of that atom's core shell, with the other electrons relaxed and the nuclei held, as in the main line of an X-ray photoelectron spectrum (XPS). It counts from the Fermi level. For a shift from a gas, the clean face's work function is added. A shift is this line less the other, so that a positive one is a higher binding energy. Its initial-state part is the change in the depth of the shell's Kohn–Sham level without a hole, and its final-state part is the rest, which is negative where the hole is better screened. Satellites, multiplets and vibrations are left out.", "method": "Plane-wave PAW DFT in VASP 6.6.1, in r²SCAN, RPBE and PBEsol, all on that one structure, with a cutoff of 450 eV, real-space projectors, Gaussian smearing of 0.15 eV, a shifted 3×3 mesh, and the Coulomb kernel cut off across the vacuum. The PAW files are Ir, N_GW and H. Each energy is the difference of two self-consistent total energies, with and without the hole (ΔSCF). The hole is spherical and has no spin, and the rest of the core is frozen. The runs have no spin. The electron goes to the Fermi level. Our own classical correction, for a charge and its mirror image with the calculated dipole, takes out the repulsion of the hole's periodic images. Charges are Bader's, from critic2, and count the hole's own. They're only a rough guide to a shift, since a hole makes its atom's basin swell, and the border between two atoms of one element moves easily. So a species' gain of Bader electrons overstates what the hole draws from the slab, most of all where its atom is bonded to the surface. A bond here is a distance within about 0.4 Å of the sum of two covalent radii.", "scale": "The calculation gives only differences, so each functional is made to match one measured line of each element, which no shift depends on: N 1s at 405.52 eV in NH3 gas (as given by Jana and Herbert, 2023); Ir 4f7/2 at 60.8 eV from the Fermi level in iridium (as given by the X-Ray Data Booklet).", "known_errors": "Our lab check was on faces of metals, clean and with atoms or small molecules. r²SCAN missed 19 measured shifts of the substrate's own top atoms by 0.07 eV on average, or 20% of their mean size (RPBE by 0.06 eV and PBEsol by 0.06 eV), and by 0.1 at most, and had the right sign in 15 of the 15 of 0.2 eV or more. It missed 34 binding energies by 0.20 eV on average, or 0.05% (RPBE by 0.26 eV and PBEsol by 0.27 eV), and by 0.7 at most. In a change of those from one species or surface to another it missed by 0.29 eV, or 23% of the changes' mean size. That met our own marks. On the molecules by which we chose the PAW files, r²SCAN's shifts differed on average from those of all-electron PySCF, whose whole core relaxes, by 0.04 eV for N (1%; 8 molecules; 0.02 eV in the final-state part alone). No all-electron calculation has tested the frozen core of Ir. In tests on Al, Cu or Ru, a line moved by 0.02 eV on average and 0.07 at most with the holes twice as far apart, at the same coverage (6 holes, in PBEsol); by 0.01 eV on average and 0.02 at most with a finer k-mesh (6 holes, in PBEsol); by 0.04 eV on average and 0.14 at most with a cutoff of 600 eV and exact projectors (6 holes, in r²SCAN). At the top of a tall species the holes' distance moved one by 0.11 eV. No thicker slab of a metal was tested. No shift of a surface species from a free molecule was checked against measurements, and such a one also has the error of the face's vacuum level. The lines are for this coverage, and include the field of the species in the other cells. In three PBEsol tests outside metals, a quarter of the coverage moved a line by 0.14 to 0.37 eV, or 14 to 27% of the species' change to the vacuum level. A line also depends on its structure: bonds 0.02 Å shorter moved one molecule's Hf 4f by 0.22 eV.", "substrate": {"about": "Its own lines are of a hole in a supercell of 64 atoms of the bulk crystal, at the slab's calculated lattice. The scales' crystals have lattices of their own, so even a pure metal's line can differ a little from the one that sets its scale.", "binding_energy_eV": {"Ir 4f7/2": {"r²SCAN": 60.81, "RPBE": 60.81, "PBEsol": 60.81}}, "clean_face's_work_function_eV": {"r²SCAN": 5.56, "RPBE": 5.35, "PBEsol": 5.64}, "work_function_with_the_species_in_r²SCAN_eV": 4.96}, "lines": [{"line": "N 1s", "atom": "N1", "which_is": "N in NH2, bonded to 2 H, and to 2 Ir of the surface", "atoms_like_it_with_itself": 1, "bond_lengths_ang": {"H": [1.01, 1.02], "surface Ir": [2.08, 2.08]}, "height_over_the_clean_face's_outermost_heavy_atom_ang": 1.7, "binding_energy_eV": {"r²SCAN": 398.4, "RPBE": 398.49, "PBEsol": 398.56}, "shifts": [{"from": "free NH3's N bonded to 3 H", "eV": {"r²SCAN": -1.55, "RPBE": -1.67, "PBEsol": -1.31}, "initial-state_part_in_r²SCAN_eV": 3.22, "final-state_part_in_r²SCAN_eV": -4.77}], "in_r²SCAN": {"bader_charge_without_and_with_the_hole_e": [-1.11, -1.2], "species'_gain_of_bader_electrons_with_the_hole": 0.68, "correction_for_the_hole's_images_already_included_eV": -0.01}}, {"line": "Ir 4f7/2", "atom": "Ir2", "which_is": "surface Ir bonded to 9 Ir, and to N of the species", "atoms_like_it_with_itself": 2, "bond_lengths_ang": {"Ir": "2.69 to 2.78", "species N": [2.08]}, "height_over_the_clean_face's_outermost_heavy_atom_ang": 0.1, "binding_energy_eV": {"r²SCAN": 60.65, "RPBE": 60.64, "PBEsol": 60.65}, "shifts": [{"from": "the substrate's own line", "eV": {"r²SCAN": -0.16, "RPBE": -0.17, "PBEsol": -0.16}, "initial-state_part_in_r²SCAN_eV": -0.21, "final-state_part_in_r²SCAN_eV": 0.05}], "in_r²SCAN": {"bader_charge_without_and_with_the_hole_e": [0.12, -0.03], "correction_for_the_hole's_images_already_included_eV": 0.0}}], "agreement_of_the_functionals": {"shifts_whose_sign_they_agree_on": 2, "shifts_whose_sign_they_disagree_on": 0, "their_mean_span": "0.18 eV, or 21% of the shifts' mean size"}, "clean_face's_top_atoms'_binding_energies_in_r²SCAN_eV": ["Ir bonded to 9 Ir, 0.0 Å deep: 60.34", "Ir bonded to 12 Ir, 2.2 Å deep: 60.96"], "structure": {"about": "In Å, with z along the outward normal. The atoms with lines are numbered, and the rest of the species and the slab's nearest atoms follow.", "cell_ang": [[10.844, 0.0, 0.0], [-5.422, 9.391, 0.0], [0.0, 0.0, 19.0]], "atoms": ["N1 0.00 0.00 0.00", "Ir2 -0.71 1.15 -1.59", "H 0.72 0.42 0.58", "H -0.72 -0.41 0.59", "Ir 0.63 -1.18 -1.59", "Ir -2.05 3.50 -1.69", "Ir -3.43 1.16 -1.70", "Ir -2.04 1.93 -3.84", "Ir 0.66 3.52 -1.69", "Ir -0.70 -0.41 -3.86", "Ir 0.65 1.94 -3.86", "Ir -2.13 -1.22 -1.72", "Ir 2.07 1.19 -1.73"]}, "run_times": ["the ground state of a slab in VASP, in PBEsol and then RPBE and then r²SCAN (67 atoms): 2,422 s on 16 vCPUs (AMD EPYC).", "a core hole of a slab in VASP, in PBEsol and then RPBE and then r²SCAN, 2 runs (67 atoms): 1,390 to 1,417 s each on 16 vCPUs (AMD EPYC, Intel Xeon)."]}